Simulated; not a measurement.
{"formula": "C12H12B2N4", "space_group": "P2_1/c", "property": "Bader charges", "method": {"name": "r²SCAN+rVV10, with Bader's analysis of the density", "program": "our DFT code", "known_error": "In our tests on over 100 crystals, our DFT code's and VASP's mean charges of an element differed by 0.01 e in the median, and by about 0.3 e at most, in perchlorates, where our DFT code's match a calculation with all the electrons."}, "notes": ["Sites are numbered by element in the order of the structure's list, and are given only where an element's atoms differ by 0.05 e or more.", "A Bader charge is not an oxidation state: in a salt it's usually smaller, and in an alloy it also counts how the atoms share the space.", "Our own script averages the atoms' charges, and gives any maximum of the density on a bond between two like atoms of a non-metal or metalloid to those atoms.", "The remaining notes are on the crystal's structure and ground state.", "In a crystal of molecules, the gap in r²SCAN+rVV10 was typically 35 to 45% narrower than by G₀W₀ in our tests."], "structure": {"cell": {"a": 5.653, "b": 7.31, "c": 13.194, "beta": 90.01}, "sites": [["C", "4e", 0.0165, 0.1567, 0.2466], ["C", "4e", 0.038, 0.1282, 0.1424], ["C", "4e", 0.197, 0.0943, 0.3089], ["C", "4e", 0.2362, 0.0402, 0.1018], ["C", "4e", 0.3985, 0.0071, 0.2678], ["C", "4e", 0.4193, 0.5206, 0.664], ["H", "4e", 0.103, 0.676, 0.4068], ["H", "4e", 0.1373, 0.7243, 0.2219], ["H", "4e", 0.0984, 0.1574, 0.4574], ["H", "4e", 0.2495, 0.0205, 0.0205], ["H", "4e", 0.3036, 0.111, 0.6663], ["H", "4e", 0.4277, 0.0901, 0.867], ["B", "4e", 0.4437, 0.014, 0.4419], ["N", "4e", 0.2223, 0.0986, 0.4132], ["N", "4e", 0.4546, 0.041, 0.6532]], "relaxed_in": "r²SCAN+rVV10", "starting_structure": "a measured one from the Crystallography Open Database"}, "values": {"mean_charges_e": {"C": 0.11, "H": 0.18, "B": 1.43, "N": -1.57}, "charges_of_unlike_sites_e": {"C1": -0.03, "C2": -0.07, "C3": 0.4, "C4": -0.06, "C5": 0.42, "C6": -0.02, "H1": 0.03, "H2": 0.08, "H3": 0.43, "H4": 0.03, "H5": 0.45, "H6": 0.06}, "mean_basin_volumes_Å3": {"C": 10.4, "H": 5.6, "B": 7.7, "N": 16.4}}, "ground_state": {"method": "r²SCAN+rVV10", "program": "our DFT code", "energy_above_hull_meV_per_atom": 190, "magnetic_order": "none"}, "run_times": {"this_property": ["Our DFT code, r²SCAN+rVV10 single point with Bader charges (60 atoms, 72 k-points): 42 s on 16 vCPUs (Intel Xeon)."]}}